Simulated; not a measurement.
{"formula": "BaLa2ZnO5", "space_group": "I4/mcm", "property": "point defect", "of": {"defect": "Al on Zn's site"}, "method": {"name": "r²SCAN supercell at one k-point, searched from several starting structures in PBEsol, corrected for its size, and set against HSE06's band edges", "program": "VASP 6.6.1, with our DFT code for the band edges and the permittivity, and pydefect 0.10.1 for the correction", "known_error": "Twenty donors' levels were 0.15 eV from measured ones on average, but the seven deeper than 0.1 eV were 0.4 off and the worst 1.4; formation energies were 0.5 eV off for Schottky and Frenkel pairs, nearly all in halides, and a like calculation of neutral oxygen vacancies was 0.8 eV off."}, "notes": ["Charges from +1 to −1 were calculated, in a supercell of 72 atoms whose images lie 9.8 Å apart. There, at one mean-value k-point, away from Γ, VASP relaxed nine defect structures with PBEsol, and then, with r²SCAN, the best at each charge that the defect held. A relaxation stops, often at its first step in the second functional, once it is predicted to gain under 4 meV more in the first or 8 meV in the second, and that gain is counted. One that runs out of steps may have up to 50 meV left. The size correction (after Kumagai and Oba) uses a static permittivity of 25 to 34 by axis.", "The remaining notes are on the crystal's structure and ground state.", "The gap in r²SCAN is typically 20 to 30% too narrow, by our tests."], "caution": "Some of these results are doubtful; see the notes after them.", "structure": {"cell": {"a": 6.905, "c": 11.588}, "sites": [["Ba", "4a", 0, 0, 0.25], ["La", "8h", 0.1747, 0.6747, 0], ["Zn", "4b", 0, 0.5, 0.25], ["O", "4c", 0, 0, 0], ["O", "16l", 0.1452, 0.6452, 0.3661]], "relaxed_in": "r²SCAN", "starting_structure": "a measured one from the Crystallography Open Database"}, "values": {"host_band_gap_eV": 4.65, "stable_charges": [1, 0], "further_charges_may_be_stable": true, "transition_levels": [{"charges": "+1/0", "above_valence_band_eV": null, "below_conduction_band_eV": null}], "formation_energy_with_fermi_level_at_valence_band_top_eV": {"+1": -2.55, "0": null}, "formation_energy_with_fermi_level_in_mid_gap_eV": -0.23, "growth_for_these_energies": {"favours_the_defect": "most", "chemical_potentials_from_elements_at_0_K_eV": {"Al": -3.78, "Zn": -0.07}, "in_equilibrium_with": ["solid La₂O₃ from the Materials Project", "solid BaZn₁₃ from the Materials Project", "solid BaLa₂O₄ from the Materials Project", "solid BaLaAlO₄ from the Materials Project"]}, "unpaired_electrons": {"+1": 0, "0": 1}}, "ground_state": {"method": "r²SCAN", "program": "our DFT code", "energy_above_hull_meV_per_atom": 0, "magnetic_order": "none"}, "notes_on_the_results": {"notes": ["Aligned by the mean electrostatic potential, HSE06's valence-band top lies 0.75 eV below r²SCAN's, and its conduction-band bottom 0.29 eV above r²SCAN's, whose gap is 3.61 eV with the supercell's settings. Unless it is said below, a deep level stays put while those edges move, so its depth changes by that edge's shift.", "It isn't known whether the defect can turn negative.", "At a charge of +1, it has 4 O at 1.78 Å, where Zn had 4 O at 1.95 Å. At a charge of 0 the defect has the localised electron. It is shared by two La, which close from 3.43 to 3.30 Å and hold 30% of its orbital each.", "The following capture's numbers are only for information, and aren't settled, since the energy of one of its two charges isn't. At a charge of 0 the defect can capture a hole from the valence-band top, which frees 4.39 eV. The atoms then move, by 1.9 amu^½ Å in mass-weighted distance, and give 0.53 eV to phonons, so the emission peaks at 3.86 eV. Of that relaxation, 0.29 eV is the correction for the cell's size, mostly for the ions' polarisation beyond it. The motion and its forces are only those within the cell. By the forces that set off that motion, the phonons' mean energy is 50 meV, and so the Huang–Rhys factor is 10. That makes the band 0.38 eV wide at half its height in the cold, and 0.44 eV at 300 K. The two states' parabolas cross 7.1 eV up, which is the classical barrier to capture without light. Any error in HSE06's gap passes into these energies.", "Much of the conduction-band bottom lies on La, whose 4f levels r²SCAN misplaces, so the defect's levels are less sure than usual. At a charge of −1 the extra electrons spread widely from each of the search's usual starting structures that settled in PBEsol, whose conduction band lies too low. So three distorted starting structures were relaxed again at a k-point where that band lies 0.55 eV higher. None gave a settled structure with those electrons localised in the gap. A DX centre isn't ruled out.", "At a charge of 0 the electron settles on La, whose empty 4f levels r²SCAN puts too low, so that charge's energy and levels aren't settled.", "These numbers aren't settled, and are only for information. With the Fermi level at the valence-band top, the formation energy came out at 1.83 eV at a charge of 0. A localised carrier's energy is from an orbital of the distorted cell without it, and moves with its band edge from r²SCAN to HSE06. Counted from the valence-band top, the runs put the level (+1/0) at 4.38 eV.", "O₂ is taken as no richer than at 1000 K and 1 bar, and all else is at 0 K. With the Fermi level less than 2.55 eV above the valence-band top its energy is below zero, so it would form until it had pushed the Fermi level back.", "Only the nearest neighbours are listed, so longer bonds may be left out. HSE06 often makes so wide a gap too narrow, by a few tenths of an eV or, in the widest, by over 2 eV, so levels may lie further from one edge or both than is given, and one just inside the true gap may be missed. The edges' error also passes into the formation energies of charged states, and of those with a shallow or localised carrier."]}, "run_times": {"this_property": ["Our DFT code, r²SCAN single point (18 atoms, 32 k-points): 10 s on 4 vCPUs (AMD EPYC).", "Our DFT code, HSE06 single point with band energies (18 atoms, 16 k-points, bands at 1 k-point): 37 s on 16 vCPUs (AMD EPYC).", "Our DFT code, r²SCAN single point with band energies (18 atoms, 75 k-points, bands at 4 k-points): 11 s on 4 vCPUs (AMD EPYC).", "Our DFT code, r²SCAN DFPT Γ-point phonons, permittivity and Born charges with their ground state (18 atoms, 32 k-points, further k-points of its own for the field's response): 23 s on 16 vCPUs (AMD EPYC).", "pydefect, finite-size charge corrections, 15 runs: 2 to 4 s each on 4 vCPUs, summing to 42 s.", "Its runs, timed or not, include those on the perfect crystal, and any on an element, but not those behind its hull of competing phases."]}}